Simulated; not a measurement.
{"formula": "YSi3N5", "space_group": "P2_12_12_1", "property": "point defect", "of": {"defect": "interstitial Si"}, "method": {"name": "r²SCAN supercell at one k-point, searched from several starting structures in PBEsol, corrected for its size, and set against HSE06's band edges", "program": "VASP 6.6.1, with our DFT code for the band edges and the permittivity, and pydefect 0.10.1 for the correction"}, "notes": ["Charges from +4 to −2 were calculated, in a supercell of 72 atoms whose images lie 9.1 Å apart. There, at one mean-value k-point, away from Γ, VASP relaxed 26 defect structures with PBEsol, and then, with r²SCAN, the best at each charge that the defect held. A relaxation stops, often at its first step in the second functional, once it is predicted to gain under 4 meV more in the first or 8 meV in the second, and that gain is counted. One that runs out of steps may have up to 50 meV left. The size correction (after Kumagai and Oba) uses a static permittivity of 12.4 to 17.3 by axis.", "The remaining notes are on the crystal's structure and ground state.", "The gap in r²SCAN is typically 20 to 30% too narrow, by our tests."], "caution": "Some of these results are doubtful; see the notes after them.", "values": {"host_band_gap_eV": 5.14, "stable_charges": [4, 2, 1, 0, -2], "transition_levels": [{"charges": "+4/+2", "above_valence_band_eV": 1.86, "below_conduction_band_eV": 3.29}, {"charges": "+2/+1", "above_valence_band_eV": 2.51, "below_conduction_band_eV": 2.63}, {"charges": "+1/0", "above_valence_band_eV": 3.22, "below_conduction_band_eV": 1.93}, {"charges": "0/-2", "above_valence_band_eV": 4.16, "below_conduction_band_eV": 0.98}], "formation_energy_with_fermi_level_at_valence_band_top_eV": {"+4": -4.85, "+3": -2.76, "+2": -1.14, "+1": 1.38, "0": 4.59, "-1": 9.23, "-2": 12.92}, "formation_energy_with_fermi_level_in_mid_gap_eV": 3.95, "growth_for_these_energies": {"favours_the_defect": "most", "chemical_potentials_from_elements_at_0_K_eV": {"Si": 0.0}, "in_equilibrium_with": ["the phases into which the crystal would decompose, in its place", "elemental Si"]}, "opposite_growth": {"chemical_potentials_from_elements_at_0_K_eV": {"Si": -1.62}, "in_equilibrium_with": ["the phases into which the crystal would decompose, in its place", "N₂ gas at 1000 K and 1 bar", "solid Si₃N₄ from the Materials Project"], "adds_to_formation_energy_eV": 1.62}, "unpaired_electrons": {"+4": 0, "+2": 0, "+1": 1, "0": 0, "-2": 0}, "capture_of_a_carrier": {"charge_before": 2, "captures": "electron", "zero_phonon_line_eV": 2.63, "relaxation_energy_eV": 0.93, "mean_phonon_energy_meV": 67, "huang_rhys_factor": 13.8, "classical_barrier_to_nonradiative_capture_eV": 0.78, "emission_peak_if_radiative_eV": 1.7, "emission_width_at_300_K_eV": 0.63}}, "structure": {"cell": {"a": 4.715, "b": 7.74, "c": 11.158}, "sites": [["Y", "4a", 0.0034, 0.0536, 0.3201], ["Si", "4a", 0.0039, 0.7914, 0.5824], ["Si", "4a", 0.0318, 0.6626, 0.8354], ["Si", "4a", 0.0412, 0.9634, 0.0399], ["N", "4a", 0.0782, 0.8431, 0.9163], ["N", "4a", 0.1812, 0.8819, 0.1693], ["N", "4a", 0.183, 0.7045, 0.6994], ["N", "4a", 0.2048, 0.4782, 0.9002], ["N", "4a", 0.2275, 0.1452, 0.9839]], "relaxed_in": "r²SCAN", "starting_structure": "a guess, made by putting other elements into another crystal's structure, and relaxing or resizing it with learned potentials"}, "ground_state": {"method": "r²SCAN", "program": "our DFT code", "energy_above_hull_meV_per_atom": 31, "magnetic_order": "none"}, "notes_on_the_results": {"notes": ["Aligned by the mean electrostatic potential, HSE06's valence-band top lies 0.61 eV below r²SCAN's, and its conduction-band bottom 0.21 eV above r²SCAN's, whose gap is 4.33 eV with the supercell's settings. Unless it is said below, a deep level stays put while those edges move, so its depth changes by that edge's shift.", "The level (+4/+2) takes more than one electron at once (negative U), and there the charge +3 lies 0.24 eV higher. The level (0/−2) takes more than one electron at once (negative U), and there the charge −1 lies 0.47 eV higher.", "At a charge of +2, it has 2 N at 1.73 to 1.77 Å, and one Y atom has moved 0.7 Å away from it. At a charge of +1, with one unpaired electron and 61% of the atoms' spin on one Si and one Y, it has 2 N at 1.78 Å, and one Y atom has moved 0.9 Å away from it. At a charge of +4, it has 4 N at 1.75 Å, and one Y atom has moved 0.9 Å away from it. At a charge of 0, it has 2 N at 1.82 to 1.87 Å, and one Y atom has moved 1.1 Å away from it. At a charge of −2, it has 1 N at 1.77 Å, and one N atom has moved 2.2 Å off its site.", "These energies put the crystal 31 meV per atom above its competing phases of other formulas, so it is taken as level with them, which narrows the chemical potentials' range or fixes them.", "At a charge of +2 the defect can capture an electron from the conduction-band bottom, which frees 2.63 eV. The atoms then move, by 3.3 amu^½ Å in mass-weighted distance, and give 0.93 eV to phonons, so the emission peaks at 1.70 eV. Of that relaxation, 0.27 eV is the correction for the cell's size, mostly for the ions' polarisation beyond it. The motion and its forces are only those within the cell. By the forces that set off that motion, the phonons' mean energy is 67 meV, and so the Huang–Rhys factor is 14. That makes the band 0.59 eV wide at half its height in the cold, and 0.63 eV at 300 K. The two states' parabolas cross 0.78 eV up, which is the classical barrier to capture without light. Any error in HSE06's gap passes into these energies. Stiff modes rule the phonons' mean energy, so the Huang–Rhys factor is a lower bound. The electron is taken from its band's edge, though by this method it first traps itself in this crystal, by 0.51 eV, which would lower the zero-phonon line by as much. In our tests in GaN, this method's emission peaks were 0.15 to 0.9 eV too low.", "At a charge of −2 at least one starting structure didn't settle, or rearranged the whole cell, and is left out.", "N₂ is taken as no richer than at 1000 K and 1 bar, and all else is at 0 K. With the Fermi level less than 1.21 eV above the valence-band top its energy is below zero, so it would form until it had pushed the Fermi level back.", "The size correction reaches 2.9 eV, so the energy at a charge of +4 and +3 is less sure. Each charge's spin was chosen at a k-point that splits degenerate levels, and in PBEsol unless another came close there, so a higher one may be the true one. Only its likeliest places were calculated, so a lower one may have been missed. Only the nearest neighbours are listed, so longer bonds may be left out. HSE06 often makes so wide a gap too narrow, by a few tenths of an eV or, in the widest, by over 2 eV, so levels may lie further from one edge or both than is given, and one just inside the true gap may be missed. The edges' error also passes into the formation energies of charged states, and of those with a shallow or localised carrier."], "on_the_method": {"known_error": "This sort of defect wasn't checked systematically, but donors' levels deeper than 0.1 eV were 0.4 eV from measured ones on average, and anion vacancies' 0.6 eV; formation energies were 0.5 eV off for Schottky and Frenkel pairs, nearly all in halides, and a like calculation of neutral oxygen vacancies was 0.8 eV off."}}, "run_times": {"this_property": ["Our DFT code, r²SCAN single point (36 atoms, 30 k-points): 22 s on 4 vCPUs (AMD EPYC).", "Our DFT code, HSE06 single point with band energies (36 atoms, 18 k-points, bands at 6 k-points): 3.4 min on 16 vCPUs (AMD EPYC).", "Our DFT code, r²SCAN single point with band energies (36 atoms, 72 k-points, bands at 4 k-points): 16 s on 16 vCPUs (AMD EPYC).", "Our DFT code, r²SCAN DFPT Γ-point phonons, permittivity and Born charges with their ground state (36 atoms, 30 k-points, further k-points of its own for the field's response): 2.4 min on 16 vCPUs (AMD EPYC).", "pydefect, finite-size charge corrections, 30 runs: 2 to 3 s each on 4 vCPUs, summing to 65 s.", "Its runs, timed or not, include those on the perfect crystal, and any on an element, but not those behind its hull of competing phases."]}}